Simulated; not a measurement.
{"formula": "BaIrSbO6", "space_group": "P312", "property": "refractive index and optical absorption", "method": {"name": "r²SCAN by independent particles, moved to HSE06's gap, without excitons, local fields, phonons or spin–orbit coupling", "program": "dft", "known_error": "In our test on PbTe, whose gap spin–orbit coupling nearly closes, this method falsely made it a solar cell of 28% efficiency."}, "notes": ["Spin–orbit coupling, which is left out, may change the gap and this spectrum.", "The onsets share the error of HSE06's gap. In our one test on a magnet of a 4d or 5d metal HSE06's gap was about 2 eV wider than the measured one, and in 44 magnetic insulators of 3d metals it missed by 0.7 eV on average.", "The remaining notes are on the crystal's structure and ground state.", "The ground state's two gaps alone don't show whether spin–orbit coupling has inverted the bands.", "With spin–orbit coupling a gap in r²SCAN is usually too narrow, unless the bands are inverted, so it needn't be nearer the real one than the gap without.", "The magnetic orders were compared without spin–orbit coupling, which is strong on Ir, and can change which is lowest.", "r²SCAN can choose the wrong magnetic order, or give one to a crystal that really has none."], "caution": "Some of these results are doubtful; see the notes after them.", "values": {"refractive_index_at_long_wavelengths": 2.22, "electronic_permittivity": 4.96, "refractive_index_at_589_nm": 1.78, "refractive_index_at_589_nm_by_polarisation": {"across c": 1.53, "along c": 2.26}, "birefringence_at_long_wavelengths": 0.3, "birefringence_at_589_nm": 0.733, "abbe_number": null, "onset_of_direct_absorption_at_1_per_μm_eV": 1.77, "onset_above_band_gap_eV": 0.12, "onset_of_direct_absorption_at_10_per_μm_eV": 1.77, "direct_absorption_at_589_nm_per_μm": 14, "efficiency_of_an_ideal_solar_cell_0.5_μm_thick_by_direct_absorption_percent": 23.0}, "structure": {"cell": {"a": 5.304, "c": 5.761}, "sites": [["Ba", "1a", 0, 0, 0], ["Ir", "1d", "1/3", "2/3", 0.5], ["Sb", "1f", "2/3", "1/3", 0.5], ["O", "6l", 0.0047, 0.3886, 0.3073]], "relaxed_in": "r²SCAN", "starting_structure": "a calculated one from the Alexandria database"}, "ground_state": {"method": "r²SCAN", "program": "dft", "energy_above_hull_meV_per_atom": 39, "magnetic_order": "antiferromagnetic"}, "notes_on_the_results": {"notes": ["Spin–orbit coupling takes much of r²SCAN's gap, so this spectrum, which lacks it, may be far from the real one.", "Every transition is moved up by 1.19 eV, which makes the least direct gap 1.77 eV, as in HSE06. The band gap in HSE06 is 1.65 eV, and without phonons nothing is absorbed between the two.", "The transition across r²SCAN's least direct gap is weak: its Kane energy 2|p|²/m is 0.08 eV, as a mean over polarisations (0.12 across c and 0.00 along c). No transition at that point up to 3.0 eV higher has a mean Kane energy of 1 eV. But absorption is strong just above that gap, so the transition across the least direct gap doesn't describe the edge.", "Some polarisation reaches 1 per μm at 1.77 eV, and at 2.14 eV all of them do, a spread of 0.37 eV. By axis, it is first reached at 1.77 eV across c and 2.14 eV along c.", "Up to 9 eV, the mean ε₂, smoothed, has peaks of 5.9 at 1.9 eV, 3.2 at 4.2 eV, 1.9 at 5.8 eV and 5.5 at 7.4 eV.", "Light of 589 nm lies above the direct gap, so the index there is the real part of a complex one, which we haven't tested and which can change fast with the wavelength. The mean index doesn't rise from 656 nm to 486, where it is 2.28 and 1.79, so it has no Abbe number.", "The mean indices, the absorption, its onsets and the efficiency are from n and k averaged over the three principal polarisations, whose permittivities are the eigenvalues of the complex tensor. The electronic permittivity is the mean of those eigenvalues in the static limit, and so needn't be the mean index squared. At 589 nm the three polarisations have indices of 1.53, 1.53 and 2.26, and coefficients 4πk/λ of 21, 21 and 0.13 per μm. Where the polarisations differ much, a real film or powder can be far from their mean, depending on its grains' size and orientation.", "Sunlight (AM1.5G) offers 24.1 mA/cm² above the band gap of 1.65 eV, of which a film 500 nm thick on a mirror, with no reflection at its front, absorbs 18.6 by direct transitions. With only the radiative loss of a perfect absorber with that gap, a film's efficiency would be 23.0%. That is as uncertain as the absorption near the edge.", "The shift exceeds the gap that it corrects, so the strength of the absorption near the edge is uncertain. Where that absorption is strong, the index is uncertain too, even at long wavelengths. In a magnet one shift for all transitions is crude, and those within an ion's own shell, which colour many such crystals, are missing. If p, d or f levels of Ir and Sb form a band edge, spin–orbit coupling mixes them, which can brighten a weak or forbidden transition, though not one that parity forbids, and can shrink the spread between polarisations.", "HSE06 can hold up moments and open a false gap in a compound of a 4d or 5d metal that is really a metal, as many ruthenates and molybdates are.", "The remaining notes are on the crystal's structure and ground state.", "Without a U, the gap in r²SCAN of a compound with moments on an open d shell can be several times too narrow.", "By the formula's charges, its Ir has four 5d electrons, and in an octahedron spin–orbit coupling usually leaves such an ion with no moment (J = 0). So the real crystal may well have no moments on Ir, and no order of them. In our tests K₂OsBr₆ and Ba₂YIrO₆ kept their moments even with the coupling, though both are really non-magnetic (Warzanowski et al., doi:10.1103/PhysRevB.108.125120, 2023; and Hammerath et al., arXiv:1707.06027, 2017)."]}, "run_times": {"this_property": ["HSE06 single point with band energies (18 atoms, 32 k-points, bands at 3 k-points, spin-polarised): 72 s on 16 vCPUs (AMD EPYC).", "r²SCAN single point with independent-particle optics, 2 runs (18 atoms, 196 k-points, spin-polarised): 26 s (1 k-point for the optics, 44 empty bands) and 12 min (79 empty bands) on 16 vCPUs (AMD EPYC).", "Together these used 3.6 vCPU-hours."]}}